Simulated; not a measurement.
{"title": "The residual resistivity of RhAl (CsCl type) with a long-range order of 0.51", "composition, at.%": {"Rh": 50.0, "Al": 50.0}, "the perfect crystal": "RhAl (CsCl type), Pm-3m (221)", "series": ["The residual resistivity of RhAl (CsCl type) as it loses its order", "The residual resistivity of aluminides with a long-range order of about 0.5"], "method": "The Kubo–Greenwood formula, summed by our own script on the levels and velocities of plane-wave PAW DFT in VASP 6.6.1, in r²SCAN, PBEsol and LDA, all on structures that PBEsol relaxed at 400 eV on 2×2×2 k-points. Each method has one self-consistent run on each cell, on 8 other inequivalent k-points, at 400 eV, with a Gaussian smearing of 0.1 eV and the PBE PAW datasets Al and Rh. The runs have no spin, and no moments were tried. A periodic cell conducts perfectly by itself, so each one's conductivity, as a mean over directions, was summed with an added scattering rate η of 0.1 to 0.5 eV (a Lorentzian's half width), and fitted to 1/(ρ + aη) + cη. The result is the cells' mean ρ, and the extrapolation is our own. The atoms are at rest, so it leaves out phonons, as well as grain boundaries, surfaces, spin–orbit coupling and localisation beyond the cell.", "structures found by": "Three supercells of different shapes each had 106 Rh and 106 Al sites. In each, 26 random atoms of each element swapped places. The long-range order is 1 less the shares of each element's sites that hold the other, so that 0 is random. Each cell was shaken and relaxed on the learned potential PET-MAD, and PBEsol then relaxed its atoms and its cell. The disorder is frozen in, and wasn't annealed. We didn't calculate whether the crystal would hold so much, or would hold it in this form, so a real film may instead have other defects, clusters or a second phase.", "our tests": "We compared about 680 of our results with about 3 defects for each 100 sites, in PBEsol, with the dilute limit by another method and program, which they needn't match exactly. In hosts with ample carriers, about 530 defects with no spin gave a median of 0.99 times that limit, with four fifths between 0.78 and 1.22 times, and all between 0.3 and 2.5. Another 70 weak scatterers, whose limit is under 5 µΩ·cm, gave 0.8 to 2.3 times, and 34 that were run with spin 0.2 to 1.9. In semimetals and other hosts with few carriers, 46 gave 0.1 to 3.3 times. That leaves out the cases that we call unresolved and ten whose guests lay in another place, and no larger amount was compared. The functionals share these errors, so their spread is no bound on them.", "lab check": "This method narrowly passed its lab check on crystals. r²SCAN (or PBEsol, for three with moments) was off by a factor of 1.32 on average, where our limit for passing is 1.35, against the measured residual resistivities of 21 crystals with 2 to 26% of vacancies or solutes. It gave 0.6 to 1.3 times the measured value, but 3.5 times for one nitride whose perfect crystal is unstable. It put in the right order all ten pairs that differ only in amount, and whose measured values differ by over 20%. None had interstitials or exchanged atoms, and none was of NiAl, TiN, Ru, Mo, Rh or Ir.", "doubts": ["Some of these results are doubtful; see the notes after them."], "results": {"r²SCAN": {"the residual resistivity, in µΩ·cm": 169, "the same from each cell alone, µΩ·cm": [167, 173, 168], "the same from η of 0.2 to 0.6 eV, µΩ·cm": 169, "the same for the perfect crystal, which should give zero, µΩ·cm": 0.7, "states at the Fermi level, per eV and atom": 0.46, "the perfect crystal's states there": 0.23, "energy over the perfect crystal, eV per atom": 0.42}, "PBEsol": {"the residual resistivity, in µΩ·cm": 165, "the same from each cell alone, µΩ·cm": [162, 169, 164], "the same from η of 0.2 to 0.6 eV, µΩ·cm": 165, "the same for the perfect crystal, which should give zero, µΩ·cm": 0.7, "states at the Fermi level, per eV and atom": 0.49, "the perfect crystal's states there": 0.25, "energy over the perfect crystal, eV per atom": 0.398}, "LDA": {"the residual resistivity, in µΩ·cm": 164, "the same from each cell alone, µΩ·cm": [161, 167, 162], "the same from η of 0.2 to 0.6 eV, µΩ·cm": 164, "the same for the perfect crystal, which should give zero, µΩ·cm": 0.7, "states at the Fermi level, per eV and atom": 0.49, "the perfect crystal's states there": 0.25, "energy over the perfect crystal, eV per atom": 0.405}}, "the methods' range, as % of their mean": 3, "the relaxed cells, in PBEsol": {"density, g/cm³": 7.78, "the perfect crystal's density, g/cm³": 8.22, "swelling over the perfect crystal with as many sites, % by volume (unsure by 0.5 points or more)": 5.7, "the largest principal strain of any cell against the perfect crystal, at equal volumes, % (unsure by up to 2 points)": 9.4, "rms move of the atoms from their sites, Å": 0.39, "shortest and typical distance from an atom of the first element to the nearest of the second, Å": {"Al–Al": [2.52, 2.68], "Al–Rh": [2.34, 2.47], "Rh–Rh": [2.52, 2.71]}}, "the first cell": {"vectors, Å": [[-0.078, -11.418, 6.297], [3.231, -5.705, -12.611], [15.432, 2.862, 2.976]], "atoms, Å": [["Al", 4.64, -10.26, -7.97], ["Al", 4.68, -15.67, -4.66], ["Al", 4.68, -12.81, -5.06], ["Al", 4.52, -13.08, -1.32], ["Al", 4.74, -9.96, -4.92], ["Al", 4.23, -9.81, -1.57], ["Al", 4.81, -10.13, 1.47], ["Al", 4.44, -10.19, 4.57], ["Al", 4.45, -6.94, -7.87], ["Al", 2.84, -8.59, -6.22], ["Al", 4.74, -6.89, -4.69], ["Al", 4.4, -6.96, -1.78], ["Al", 2.6, -8.48, 0.35], ["Al", 4.57, -7.13, 1.34], ["Al", 4.42, -7.4, 4.72], ["Al", 4.42, -4.26, 1.38], ["Al", 7.98, -9.69, -8.38], ["Al", 4.31, -1.52, 1.96], ["Al", 7.64, -15.68, -4.35], ["Al", 7.62, -12.83, -4.86], ["Al", 7.7, -12.86, -1.56], ["Al", 7.51, -9.98, -4.6], ["Al", 5.92, -11.43, -3.01], ["Al", 8.02, -9.69, -1.81], ["Al", 7.81, -10.36, 1.35], ["Al", 7.43, -10.24, 4.82], ["Al", 6.36, -8.44, -6.72], ["Al", 7.42, -7.15, -4.43], ["Al", 6.23, -8.46, -0.29], ["Al", 7.86, -7.04, 1.11], ["Al", 7.37, -7.5, 4.89], ["Al", 10.84, -12.89, -4.91], ["Al", 7.43, -4.22, -4.7], ["Al", 8.17, -3.98, -1.92], ["Al", 6.33, -5.6, -0.45], ["Al", 8.12, -4.3, 1.56], ["Al", 6.16, -5.76, 2.92], ["Al", 7.76, -4.02, 4.38], ["Al", 6.16, -2.89, -0.01], ["Al", 8.03, -1.35, 1.28], ["Al", 5.83, -0.11, 0.19], ["Al", 10.82, -15.62, -4.81], ["Al", 11.22, -12.86, -1.83], ["Al", 9.25, -11.24, -6.54], ["Al", 11.01, -9.93, -4.82], ["Al", 9.35, -11.43, -3.21], ["Al", 11.14, -10.02, -1.86], ["Al", 10.75, -9.95, 4.36], ["Al", 9.26, -8.49, -6.33], ["Al", 11.11, -7.09, -4.96], ["Al", 10.82, -7.08, -2.08], ["Al", 9.77, -8.62, -0.14], ["Al", 10.97, -7.17, 1.93], ["Al", 8.95, -8.66, 3.07], ["Al", 9.53, -8.74, 6.42], ["Al", 10.91, -4.4, -8.1], ["Al", 9.16, -5.8, -6.28], ["Al", 11.11, -4.33, -4.56], ["Al", 9.75, -5.54, -0.21], ["Al", 9.41, -2.85, -6.31], ["Al", 10.67, -12.4, 1.65], ["Al", 10.56, -1.68, -1.81], ["Al", 10.91, -1.24, 1.49], ["Al", 13.69, -6.85, -8.08], ["Al", 14.18, -10.37, -5.21], ["Al", 13.8, -10.26, -1.58], ["Al", 13.56, -9.99, 1.63], ["Al", 14.31, -10.0, 4.46], ["Al", 12.68, -8.62, -6.54], ["Al", 14.29, -6.98, -4.83], ["Al", 12.81, -8.64, -3.45], ["Al", 13.95, -7.11, -1.59], ["Al", 13.75, -7.08, 1.51], ["Al", 14.32, -7.0, 4.5], ["Al", 12.5, -8.37, 5.98], ["Al", 13.66, -3.95, -7.96], ["Al", 14.0, -4.15, -4.75], ["Al", 13.85, -4.21, -1.62], ["Al", 13.62, -4.37, 1.47], ["Al", 16.89, -10.12, -4.74], ["Al", 13.99, -1.41, -5.02], ["Al", 14.13, -1.45, -1.72], ["Al", 13.72, -1.4, 1.61], ["Al", 11.97, -3.05, 3.37], ["Al", 13.99, -1.56, 4.63], ["Al", 12.44, -0.03, -0.35], ["Al", 13.86, 1.52, 1.73], ["Al", 17.29, -4.22, -8.14], ["Al", 17.08, -12.81, -1.82], ["Al", 17.11, -10.04, -1.81], ["Al", 1.74, -12.89, -1.58], ["Al", 16.87, -7.27, -1.62], ["Al", 15.27, -8.75, 0.02], ["Al", 1.6, -9.99, -1.75], ["Al", 1.43, -10.29, 1.87], ["Al", 1.6, -10.08, 4.67], ["Al", 15.54, -5.59, -6.66], ["Al", 16.97, -4.27, -4.9], ["Al", 16.73, -4.1, -1.56], ["Al", 1.67, -7.21, -1.87], ["Al", 17.14, -1.45, -4.93], ["Al", 1.4, -4.08, -4.59], ["Al", 1.82, -3.93, -1.73], ["Al", 15.69, -2.91, 2.84], ["Al", 1.52, -4.43, 1.82], ["Al", 4.64, -7.12, -10.92], ["Rh", 18.26, -8.62, -6.12], ["Rh", 0.18, -0.01, 0.01], ["Rh", 3.26, -14.32, -6.35], ["Rh", 3.15, -14.23, -3.24], ["Rh", 3.02, -11.32, -6.27], ["Rh", 3.28, -11.42, -3.26], ["Rh", 2.96, -11.26, -0.03], ["Rh", 3.35, -11.57, 2.81], ["Rh", 3.13, -8.6, -9.47], ["Rh", 3.11, -8.55, -3.5], ["Rh", 3.21, -8.63, 2.89], ["Rh", 3.12, -5.66, -9.54], ["Rh", 4.5, -4.34, -7.64], ["Rh", 2.89, -5.83, -6.13], ["Rh", 4.86, -4.3, -4.99], ["Rh", 2.98, -5.6, -3.29], ["Rh", 4.57, -4.16, -1.35], ["Rh", 2.83, -5.84, -0.14], ["Rh", 3.49, -5.77, 3.1], ["Rh", 2.91, -2.88, -6.16], ["Rh", 4.98, -12.91, 1.16], ["Rh", 3.41, -2.81, -3.45], ["Rh", 4.56, -1.47, -1.41], ["Rh", 2.84, -2.81, 0.29], ["Rh", 3.09, -0.06, 0.31], ["Rh", 6.25, -14.4, -6.27], ["Rh", 6.09, -14.02, -3.21], ["Rh", 6.66, -11.1, -6.57], ["Rh", 6.21, -10.94, -0.57], ["Rh", 6.16, -11.52, 3.09], ["Rh", 5.93, -8.56, -9.24], ["Rh", 8.13, -7.22, -8.09], ["Rh", 6.02, -8.68, -2.9], ["Rh", 8.21, -7.16, -1.38], ["Rh", 6.45, -8.45, 2.62], ["Rh", 5.85, -8.89, 6.31], ["Rh", 6.08, -5.65, -9.31], ["Rh", 8.33, -4.39, -8.01], ["Rh", 6.4, -5.94, -6.47], ["Rh", 6.25, -5.62, -2.93], ["Rh", 6.52, -3.14, -6.7], ["Rh", 7.61, -12.8, 1.16], ["Rh", 6.19, -2.79, -3.09], ["Rh", 7.53, -1.39, -1.25], ["Rh", 6.37, -2.91, 2.58], ["Rh", 10.92, -7.21, -7.68], ["Rh", 9.3, -13.92, -3.31], ["Rh", 9.42, -11.29, -0.56], ["Rh", 10.65, -9.74, 1.72], ["Rh", 9.01, -11.43, 3.28], ["Rh", 9.33, -8.6, -3.71], ["Rh", 10.5, -7.36, 4.67], ["Rh", 14.25, -12.87, -5.05], ["Rh", 9.6, -5.88, -9.92], ["Rh", 9.27, -5.72, -3.74], ["Rh", 10.76, -4.25, -1.93], ["Rh", 10.74, -4.66, 1.79], ["Rh", 8.63, -6.14, 3.19], ["Rh", 10.49, -4.63, 4.56], ["Rh", 9.34, -2.82, -3.76], ["Rh", 9.53, -2.92, 0.1], ["Rh", 9.4, -2.64, 2.96], ["Rh", 9.53, 0.15, -0.19], ["Rh", 11.4, 1.44, 1.3], ["Rh", 12.45, -14.18, -3.61], ["Rh", 13.71, -12.85, -1.52], ["Rh", 11.85, -11.41, -6.53], ["Rh", 12.52, -11.32, -3.54], ["Rh", 12.23, -11.36, 0.1], ["Rh", 12.43, -11.42, 3.33], ["Rh", 12.4, -8.57, -0.22], ["Rh", 12.64, -8.55, 3.42], ["Rh", 13.6, -7.17, 7.88], ["Rh", 12.53, -5.51, -9.75], ["Rh", 12.71, -5.56, -6.25], ["Rh", 12.6, -5.87, -3.29], ["Rh", 12.34, -5.75, -0.3], ["Rh", 12.52, -5.82, 3.29], ["Rh", 14.06, -3.99, 4.31], ["Rh", 12.57, -5.75, 5.89], ["Rh", 12.0, -2.74, -6.16], ["Rh", 12.57, -2.75, -3.22], ["Rh", 12.36, -2.74, -0.09], ["Rh", 12.36, -0.07, 3.38], ["Rh", 15.4, -14.25, -2.97], ["Rh", 15.39, -11.42, -3.05], ["Rh", 15.58, -11.31, -0.17], ["Rh", 15.45, -11.39, 2.73], ["Rh", 1.33, -12.88, 1.79], ["Rh", 15.26, -8.51, -6.61], ["Rh", 16.75, -6.89, -4.93], ["Rh", 15.35, -8.59, -3.16], ["Rh", 15.51, -8.55, 2.64], ["Rh", 15.17, -8.57, 6.38], ["Rh", 15.47, -5.67, -2.95], ["Rh", 15.39, -5.75, -0.06], ["Rh", 15.6, -5.66, 2.76], ["Rh", 1.29, -6.96, 1.9], ["Rh", 15.33, -5.72, 6.41], ["Rh", 4.87, -12.76, -7.94], ["Rh", 15.61, -2.94, -6.46], ["Rh", 15.49, -2.8, -3.34], ["Rh", 15.34, -2.79, 0.19], ["Rh", 15.15, 0.05, 0.15], ["Rh", 1.86, -1.37, -1.78], ["Rh", 15.43, -0.19, 3.04]]}, "notes_on_the_results": {"doubts": ["In the relaxation up to 18% of a cell's atoms on sites moved by over 0.6 Å, so the lattice has partly rebuilt itself, and the name says only how it began.", "A cell changed its shape by 9%, which a film's surroundings might not allow.", "A relaxation stopped early, with forces of up to 0.08 eV/Å and pressures of up to 0.1 GPa."]}, "run_times": ["relaxations with the learned potential PET-MAD, and not DFT, 4 runs (212 atoms): 36 to 1,625 s each on 4 vCPUs (AMD EPYC).", "PBEsol relaxation, in VASP, 7 runs (212 atoms): 643 to 5,816 s each on 32 vCPUs (AMD EPYC, Intel Xeon).", "r²SCAN single point with optical matrix elements, in VASP, 6 runs (212 atoms): 1,139 to 3,821 s each on 32 vCPUs (AMD EPYC, Intel Xeon).", "PBEsol single point with optical matrix elements, in VASP, 6 runs (212 atoms): 793 to 2,671 s each on 32 vCPUs (AMD EPYC, Intel Xeon).", "LDA single point with optical matrix elements, in VASP, 6 runs (212 atoms): 850 to 3,635 s each on 32 vCPUs (AMD EPYC, Intel Xeon)."]}